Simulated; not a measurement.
{"formula": "Mg3InGa12", "space_group": "P4/mmm", "property": "optical response and colour of a metal", "method": {"name": "r²SCAN", "program": "dft", "known_error": "In our tests on 21 metals, its reflectance near 633 nm missed the measured one by 4 percentage points in the median, but by 19 to 28 in copper, TiN and AuAl₂, and in an earlier test by 38 in VN."}, "notes": ["The spectrum is that of independent particles, without local fields or spin–orbit coupling. The free electrons' damping isn't calculated, but taken as 0.1 eV. The transitions between bands are smeared by 0.1 eV, and their lifetimes, which would smooth peaks and dips, are left out.", "A reflectance is a flat surface's at normal incidence, and the colour is that of its mirror reflection in daylight. They and ε are means over polarisations. The film is free-standing and has that mean ε, and the sunlight is AM1.5G. The sphere is far smaller than the wavelength, and a value for a range is a mean over photon energy.", "The lowest plasmon is taken as the first energy at which ε₁ rises through zero with an ε₂ under 2, or under 5 if that zero is sharp. The strongest peak of energy loss can lie far higher. Over 8 eV ε₁ often grazes zero, so the plasmon can be many eV wide, and another zero could have counted. Its energy hasn't been tested against measurement."], "values": {"unscreened_plasma_energy_of_free_electrons_eV": 8.53, "least_unscreened_plasma_energy_over_polarisations_eV": 7.81, "polarisation_of_plasmon_and_onset": "across c", "lowest_plasmon_eV": 13.41, "interband_onset_eV": null, "reflectance_percent": {"450 nm": 90, "550 nm": 90, "633 nm": 90, "650 nm": 90}, "permittivity_at_633_nm": {"ε1": -50, "ε2": 21}, "interband_ε2": {"0.5 eV": 208, "0.75 eV": 157, "1 eV": 121, "1.25 eV": 66, "1.5 eV": 40, "2 eV": 19, "3 eV": 6.1, "5 eV": 1.5}, "plasmonic_quality_−ε1/ε2_at_633_nm": 2.4, "colour_CIELAB": {"L*": 96, "a*": 0, "b*": 0, "C*": 0}, "sunlight_absorbed_by_an_opaque_piece_percent": 10, "daylight_through_a_10_nm_film_percent": 10, "width_of_hyperbolic_range_eV": 0.0, "absorption_of_a_small_sphere_in_water_um2_per_um3": {"400 to 700 nm": 3.1, "700 to 1350 nm": 0.76}, "mean_interband_ε2_from_800_to_2500_nm": 112}, "structure": {"cell": {"a": 4.14, "c": 17.171}, "sites": [["Mg", "1a", 0, 0, 0], ["Mg", "2g", 0, 0, 0.2422], ["In", "1b", 0, 0, 0.5], ["Ga", "1c", 0.5, 0.5, 0], ["Ga", "1d", 0.5, 0.5, 0.5], ["Ga", "2h", 0.5, 0.5, 0.242], ["Ga", "4i", 0, 0.5, 0.1214], ["Ga", "4i", 0, 0.5, 0.3645]], "relaxed_in": "r²SCAN", "starting_structure": "a calculated one from the Alexandria database"}, "ground_state": {"method": "r²SCAN", "program": "dft", "energy_above_hull_meV_per_atom": 98, "magnetic_order": "none"}, "notes_on_the_results": {"notes": ["The free electrons' plasma energy is 8.53 eV (8.9 across c and 7.8 along c). The plasmon is given for light polarised across c, where the crystal conducts best. With the transitions between bands, the lowest plasmon lies at 13.41 eV, where that polarisation's ε₁ rises through zero and ε₂, with the free electrons' part, is 0.06.", "For light polarised across c, the ε₂ of the transitions between bands is already over 1 at 0.3 eV, the lowest energy that is looked at, so no onset is given. A clear window, in which it stays under 1 just above the plasmon, is looked for only where the plasmon lies under 5 eV.", "At 633 nm, depending on the polarisation, it reflects 89% across c and 92% along c, a contrast of 3 points.", "The absorption of a small sphere of it in water has no strong, clear peak between 0.5 and 5 eV, but rises to 38 μm² per μm³ by 5 eV. The sphere's plasmon needs ε₁ near −3.5 and a small ε₂."]}, "run_times": {"this_property": ["r²SCAN single point with independent-particle optics (16 atoms, 256 k-points, 128-point k-mesh for the optics, 191 bands, k·p interpolation between the k-points): 5.0 min on 4 vCPUs (Intel Xeon)."]}}